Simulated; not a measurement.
{"formula": "Sr2ZnSbP", "space_group": "Cmc2_1", "property": "phonon spectrum", "method": {"name": "harmonic phonons by finite displacements in r²SCAN+rVV10", "program": "The DFT code for the forces and phonopy 4.13 for the interpolation, with our own scripts for the force constants and sums", "known_error": "In our tests of r²SCAN on insulators without moments, the highest optical frequency at Γ, without any longitudinal shift, was typically 1.3% from the measured one (91 crystals) and the entropy at 298 K 1.2% (62), with nine in ten within about 6 and 4%, but one soft polar mode was 30% too low."}, "notes": ["The force constants are from frozen waves at 6 distinct wavevectors, on a superlattice that is at least 8 Å across.", "The LO–TO splitting is from Born charges and ε∞ found by perturbation theory with r²SCAN.", "The optical frequencies at Γ are without the shift of the longitudinal modes.", "On a superlattice under 10 Å across the displacements may be off by 5% or more, since it has few of the long waves on which they rest.", "The sums over the modes are given whether or not the crystal survives to each temperature, and leave out anharmonicity and thermal expansion.", "An instability between the calculated wavevectors could be missed, as could a weak one to a uniform strain.", "The Debye temperature is that of a Debye spectrum with the same mean frequency, and can lie far from the usual one, which rests on the sound waves.", "The dispersion's lines are in the reciprocal axes of the conventional cell, and run from Γ up to the wave that doubles the primitive cell. A point with * is interpolated, which is least sure for the lowest branches, and can make a real mode imaginary. At ζ = 0 the longitudinal modes have their shift for that direction. On a superlattice under 10 Å across, a low mode with * can be off by half or more, as one was in our test of HfVGe.", "Wavevectors q are in the reciprocal axes of the conventional cell. After ≡ comes the shortest equivalent one.", "The values leave out spin–orbit coupling."], "caution": "The crystal's structure or ground state is in some doubt; see the notes after the results.", "structure": {"cell": {"a": 4.351, "b": 18.385, "c": 7.192}, "sites": [["Sr", "4a", 0, 0.0115, 0], ["Sr", "4a", 0, 0.1925, 0.2413], ["Zn", "4a", 0, 0.3741, 0.0696], ["Sb", "4a", 0, 0.1657, 0.7455], ["P", "4a", 0, 0.4282, 0.7765]], "relaxed_in": "r²SCAN+rVV10", "starting_structure": "a calculated one, made by putting other elements into a structure from the Materials Project or the Crystallography Open Database and relaxing it with the learned potential PET-OMat"}, "values": {"has_imaginary_modes": false, "highest_frequency_cm-1": 332, "optical_frequencies_at_gamma_cm-1": [55, 56, 64, 82, 82, 84, 91, 93, 93, 98, 101, 108, 114, 118, 130, 142, 159, 171, 183, 192, 194, 201, 205, 209, 211, 306, 314], "highest_longitudinal_frequency_at_gamma_cm-1": 332, "frequencies_at_zone_boundary_cm-1": {"q = (1, 0, 0) ≡ (0, 1, 0)": [35, 40, 43, 48, 54, 68, 70, 78, 86, 86, 91, 97, 99, 101, 105, 105, 121, 142, 142, 157, 174, 184, 192, 193, 209, 211, 212, 227, 306, 323], "q = (0, 0, 1/2)": [47, 47, 48, 48, 64, 64, 83, 83, 84, 84, 97, 97, 98, 98, 109, 109, 130, 130, 146, 146, 179, 179, 193, 193, 202, 202, 210, 210, 324, 324], "q = (1, 0, 1/2) ≡ (0, 1, 1/2)": [49, 49, 53, 53, 65, 65, 79, 79, 82, 82, 98, 98, 98, 98, 117, 117, 128, 128, 143, 143, 180, 180, 193, 193, 202, 202, 210, 210, 324, 324], "q = (1/2, 1/2, 0)": [57, 66, 72, 73, 77, 80, 88, 89, 90, 92, 98, 106, 110, 115, 120, 123, 125, 129, 139, 148, 179, 180, 181, 183, 190, 193, 247, 261, 300, 307], "q = (1/2, 1/2, 1/2)": [66, 66, 68, 68, 74, 74, 88, 88, 96, 96, 108, 108, 117, 117, 123, 123, 130, 130, 138, 138, 177, 177, 186, 186, 193, 193, 251, 251, 302, 302]}, "dispersion_cm-1": {"(ζ, 0, 0)": {"ζ = 0": [0, 0, 0, 55, 56, 64, 82, 82, 85, 91, 93, 93, 98, 103, 108, 114, 118, 130, 142, 159, 171, 183, 194, 197, 201, 205, 211, 254, 306, 314], "ζ = 1/2*": [56, 69, 70, 76, 76, 79, 87, 89, 89, 94, 98, 106, 113, 113, 119, 125, 125, 128, 139, 148, 179, 180, 181, 183, 190, 193, 247, 261, 301, 307], "ζ = 1": [35, 40, 43, 48, 54, 68, 70, 78, 86, 86, 91, 97, 99, 101, 105, 105, 121, 142, 142, 157, 174, 184, 192, 193, 209, 211, 212, 227, 306, 323]}, "(0, ζ, 0)": {"ζ = 0": [0, 0, 0, 55, 57, 64, 82, 82, 84, 91, 93, 93, 98, 101, 109, 114, 128, 130, 142, 163, 171, 186, 192, 194, 201, 209, 211, 232, 306, 323], "ζ = 1/2*": [21, 23, 37, 52, 55, 59, 79, 82, 86, 89, 94, 95, 99, 101, 105, 110, 123, 138, 142, 160, 173, 185, 192, 193, 206, 209, 211, 230, 306, 323], "ζ = 1": [35, 40, 43, 48, 54, 68, 70, 78, 86, 86, 91, 97, 99, 101, 105, 105, 121, 142, 142, 157, 174, 184, 192, 193, 209, 211, 212, 227, 306, 323]}, "(0, 0, ζ)": {"ζ = 0": [0, 0, 0, 56, 57, 64, 82, 82, 84, 93, 93, 93, 101, 104, 108, 118, 126, 130, 142, 159, 171, 183, 192, 194, 205, 209, 210, 211, 314, 332], "ζ = 1/4*": [26, 27, 42, 58, 60, 60, 82, 83, 84, 89, 91, 95, 100, 104, 104, 117, 127, 135, 139, 156, 173, 182, 192, 194, 202, 207, 209, 211, 318, 330], "ζ = 1/2": [47, 47, 48, 48, 64, 64, 83, 83, 84, 84, 97, 97, 98, 98, 109, 109, 130, 130, 146, 146, 179, 179, 193, 193, 202, 202, 210, 210, 324, 324]}}, "density_of_states": {"bin_width_cm-1": 20, "percent_of_modes": [0, 1, 7, 12, 17, 14, 12, 3, 6, 11, 4, 2, 3, 0, 0, 6, 1]}, "mean_frequency_cm-1": 138, "mean_frequency_by_element_cm-1": {"Sr": 107, "Zn": 141, "Sb": 107, "P": 226}, "debye_temperature_of_the_mean_frequency_K": 264, "widest_gap_cm-1": 39, "branch_groups": [{"branches": 20, "range_cm-1": [0, 163], "kinetic_energy_percent": {"Sr": 57, "Sb": 24, "Zn": 16}}, {"branches": 8, "range_cm-1": [169, 261], "kinetic_energy_percent": {"P": 48, "Zn": 29, "Sb": 15}}, {"branches": 2, "range_cm-1": [300, 332], "kinetic_energy_percent": {"P": 77, "Zn": 22}}], "zero_point_energy_meV_per_atom": 25.6, "vibrational_free_energy_meV_per_atom": {"50 K": 25, "100 K": 19, "200 K": -4, "298 K": -40, "600 K": -191, "1000 K": -451}, "vibrational_entropy_J_per_K_mol_atoms": {"50 K": 5.4, "100 K": 15.3, "200 K": 29.6, "298 K": 38.9, "600 K": 55.9, "1000 K": 68.6}, "isochoric_heat_capacity_J_per_K_mol_atoms": {"50 K": 10.1, "100 K": 18.0, "200 K": 22.7, "298 K": 23.9, "600 K": 24.7, "1000 K": 24.8}, "isochoric_specific_heat_at_298_K_J_per_g_K": 0.303, "mean_on_site_force_constant_N_per_m": {"Sr": 66, "Zn": 96, "Sb": 97, "P": 101}, "rms_displacement_along_one_axis_at_298_K_Å": {"Sr": 0.106, "Zn": 0.114, "Sb": 0.097, "P": 0.096}, "rms_displacement_along_one_axis_at_0_K_Å": {"Sr": 0.045, "Zn": 0.049, "Sb": 0.04, "P": 0.053}, "rms_displacement_by_axis_at_298_K_Å": {"Sr": {"a": 0.104, "b": 0.101, "c": 0.113}, "Zn": {"a": 0.097, "b": 0.127, "c": 0.115}, "Sb": {"a": 0.09, "b": 0.099, "c": 0.102}, "P": {"a": 0.088, "b": 0.104, "c": 0.096}}}, "ground_state": {"method": "r²SCAN+rVV10", "program": "dft", "energy_above_hull_meV_per_atom": 0, "magnetic_order": "none"}, "notes_on_the_results": {"notes": ["The zone's boundary is listed only where a wave doubles the cell. The softest mode there has 40% of its kinetic energy on Sr, 32% on Sb and 20% on Zn, and moves the atoms mostly along c.", "The remaining notes are on the crystal's structure and ground state.", "In r²SCAN+rVV10, a gap as narrow as this crystal's is often half the real one, or less."]}, "run_times": {"this_property": ["r²SCAN+rVV10 single point, 81 runs: from 15 s (10 atoms, 256 k-points) to 56 s (20 atoms, 128 k-points) on 16 vCPUs (AMD EPYC), summing to 50 min.", "r²SCAN DFPT permittivity and Born charges with their ground state (10 atoms, 120 k-points, 720-point k-mesh for the density and further k-points of its own for the field's response): 3.6 min on 16 vCPUs (AMD EPYC).", "phonopy, phonon spectrum and thermal properties from given force constants (10 atoms): 2 s on 4 vCPUs (AMD EPYC).", "phonopy, phonon density of states from given force constants (10 atoms): 2 s on 4 vCPUs (AMD EPYC).", "phonopy, phonon dispersion from given force constants (10 atoms): 2 s on 4 vCPUs (AMD EPYC).", "Together these used 14 vCPU-hours."]}}